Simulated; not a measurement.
{"formula": "BaSr7CoFe7O24", "space_group": "R3m", "property": "magnetic ground state among collinear orders", "method": {"name": "r²SCAN+U (U = 2.3 eV on Co and 2.5 eV on Fe)", "program": "dft", "known_error": "On oxides and halides with a U in our tests, it told rightly whether a magnet has a net moment or is an antiferromagnet in 158 of 184, missed measured ordered moments by 0.3 μB on average, and gave an order to 10 of 11 that really have none. Its competing phases and elements may have used any of our builds. Put on one zero, their energies agreed within 0.13 meV per atom in nine of ten, but about one magnetic run in fifty ended in another state."}, "notes": ["The moments are spins alone, and a site's is that within a sphere whose radius is about 0.4 of its atom's shortest bond.", "A label such as Fe1 counts that element's sites, in the structure's order.", "The polarisation is averaged over about 0.1 eV."], "caution": "Some of these results are doubtful; see the notes after them.", "structure": {"cell": {"a": 10.928, "c": 13.354}, "sites": [["Ba", "3a", 0, 0, -0.0012], ["Sr", "3a", 0, 0, 0.5008], ["Sr", "9b", 0.1669, 0.8331, 0.3334], ["Sr", "9b", 0.1665, 0.8335, 0.8329], ["Co", "3a", 0, 0, 0.7489], ["Fe", "3a", 0, 0, 0.251], ["Fe", "9b", 0.1658, 0.8342, 0.5828], ["Fe", "9b", 0.1675, 0.8325, 0.0836], ["O", "9b", 0.0838, 0.9162, 0.6659], ["O", "9b", 0.0846, 0.9154, 0.169], ["O", "9b", 0.2504, 0.7496, 1.0006], ["O", "9b", 0.2475, 0.7525, 0.4973], ["O", "18c", -0.0004, 0.2485, 0.5], ["O", "18c", 0.0793, 0.413, 0.6665]], "relaxed_in": "r²SCAN+U (U = 2.3 eV on Co and 2.5 eV on Fe)", "starting_structure": "a calculated one from the Materials Project"}, "values": {"magnetic_order": "ferromagnetic", "kind_of_order_is_decided_in_this_method": true, "net_moment_μB_per_formula_unit": 31.01, "magnetisation_T": 0.78, "site_moments_μB": {"Co": 2.7, "Fe1": 3.5, "Fe2": 3.44, "Fe3": 3.49, "O1": 0.09, "O2": 0.05, "O3": 0.05, "O4": 0.09, "O5": 0.05, "O6": 0.05}, "spin_polarisation_at_fermi_level_percent": 86, "whole_band_gap_of_the_insulating_spin_eV": 0.4, "list_of_orders": [{"order": "parallel spins", "energy_meV_per_magnetic_atom": 0}, {"order": "spins opposed in none of the Co–Fe2 pairs at 3.84 Å, none of the Fe1–Fe3 pairs at 3.84 Å, none of the Fe2–Fe3 pairs at 3.84 Å and 1/3 of the Co–Fe2 pairs at 3.88 Å", "energy_meV_per_magnetic_atom": 19.9}, {"order": "spins opposed in 1/3 of the Co–Fe2 pairs at 3.84 Å, 1/3 of the Fe1–Fe3 pairs at 3.84 Å, 1/3 of the Fe2–Fe3 pairs at 3.84 Å and none of the Co–Fe2 pairs at 3.88 Å", "energy_meV_per_magnetic_atom": 24}, {"order": "Co opposed to Fe (spins opposed in all of the Co–Fe2 pairs at 3.84 Å, none of the Fe1–Fe3 pairs at 3.84 Å, none of the Fe2–Fe3 pairs at 3.84 Å and all of the Co–Fe2 pairs at 3.88 Å)", "energy_meV_per_magnetic_atom": 57}, {"order": "spins opposed in all of the Co–Fe2 pairs at 3.84 Å, all of the Fe1–Fe3 pairs at 3.84 Å, all of the Fe2–Fe3 pairs at 3.84 Å and all of the Co–Fe2 pairs at 3.88 Å", "energy_meV_per_magnetic_atom": 355}]}, "ground_state": {"method": "r²SCAN+U", "program": "dft", "energy_above_hull_meV_per_atom": 23}, "notes_on_the_results": {"notes": ["By their coarse meshes of k-points, the list's energies can be several meV off.", "The search of magnetic orders also led to another form, with space group Cm and 11.54 Å³ per atom, which is 3 meV per atom lower. That form is ferromagnetic, with moments of up to 3.52 μB within atomic spheres.", "The pairs that O bridges at over 140° are Co–O–Fe at 3.84 Å (179°) and 3.88 Å (177°); and Fe–O–Fe at 3.84 Å (180°) and 3.88 Å (178°).", "This is the lowest state, but for one that is told of below, found from 21 collinear starts. The list's distances and energies, per Co or Fe atom, are from rougher runs with fewer k-points, on the structure relaxed from parallel spins. With the two compared states relaxed and with the full k-points, the best other state lies 7.6 meV per Co or Fe atom higher. The list leaves out further states, from +67 up.", "The best other state, which lay at +19.9 meV per Co or Fe atom in the rougher runs, has relaxed into a structure that differs from the ground state's by shifts of up to 0.12 Å. A start with parallel spins that is relaxed from there ends in another form, 3 meV per atom below the one whose results are given here. So the difference between the orders holds a change of structure, and isn't only a coupling of the spins.", "The Co and Fe ions lie on a symmetry axis and, by a rough count from the net moment, may have their d level partly filled, and no run started from a Jahn–Teller distortion that alternates from ion to ion. So r²SCAN+U could have missed a gap that needs such a distortion, or an order of the orbitals or charges.", "The electrons with a U may settle in several states, and this is the lowest that a search found in this cell.", "It is a half-metal, with its gap in the minority spin. The polarisation's average reaches an edge of that gap, so the polarisation isn't a half-metal's 100% in the other spin, and the crystal may only be near one.", "The crystal comes out as a metal with its U, which suits insulators: a U favours moments, and an order of charges or orbitals that would open a gap can be missed."]}}